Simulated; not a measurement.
{"reaction": "InCl(NMe2)2 → In(NMe2)2 + Cl", "what": "Loss of Cl from chlorobis(dimethylamido)indium as a radical, in the gas", "ligands": {"NMe2": "dimethylamido"}, "about": "Each species is calculated as one uncharged molecule in vacuum, in its lowest form found, whatever its form in a real solid, liquid or vapour. Molecules are chosen to fill series, and some have never been made.", "series": ["Loss of Cl from MCl(NMe2)2 as a radical, in the gas", "Loss of X from In(NMe2)2X as a radical, in the gas", "Loss of Cl from InClZ2 as a radical, in the gas", "Loss of Cl from InClₙ(NMe2)₃₋ₙ as a radical, in the gas"], "method": {"program": "The DFT code, in Gaussian basis sets, with all electrons and scalar relativity (X2C).", "structures": "Shapes, conformers and spins were searched with the learned potential OrbMol-v2. The lowest few of each spin were then relaxed in PBE0-D3(BJ), which also gave the harmonic vibrations. That used x2c-TZVPPall on C and H, and the energies' basis on other atoms.", "energies": "Single points on those structures, each with a search for lower electronic states, in x2c-TZVPPall (quadruple zeta from K on) with added diffuse functions, and with no counterpoise correction. Open shells are unrestricted, and so is a singlet where that lowers it. Each species has the spin that is lowest in ωB97M-V, which is the main method. ωB97M(2) is a double hybrid.", "CCSD(T)": "On restricted Hartree–Fock orbitals, in x2c-TZVPPall, plus MP2's change on going to x2c-QZVPPall with added diffuse functions. Hf to Hg instead have cc-pwCVTZ-PP and cc-pwCVQZ-PP, with core potentials. The valence is correlated, with any shells just under it, and the rest is frozen. It isn't extrapolated to a complete basis.", "thermal_terms": "An ideal gas at 1 bar, of rigid rotors with PBE0-D3(BJ)'s unscaled harmonic vibrations. The entropy of modes under about 100 cm⁻¹ is damped by Grimme's formula. Only one conformer counts, so entropies and free energies of floppy molecules are rough. All the methods share these terms, and the spin–orbit shift.", "charges_and_bond_orders": "Intrinsic charges and spin populations come from the DFT code's own form of intrinsic atomic orbitals, and bond orders are Wiberg–Mayer indices in similar orbitals.", "spin_orbit_coupling": "Its shift is that of self-consistent two-component PBE0, in a triple-zeta basis with spin–orbit core potentials on heavy atoms. A light degenerate radical has its first-order lowering instead, and a free F, Cl or Br atom has its hydride's shift plus that lowering (an atom's from the DFT code's built-in PBE atom)."}, "check_against_measurements": "This reaction counts as unchecked, as the check had too few cases like it. On 36 measured main-group bond enthalpies (nearly all to H, halogens or alkyls, and none of them to Ga or In), ωB97M-V is off by a mean of 10 kJ/mol (3.1%), and passes the marks that were set beforehand.", "check_of_the_search": "Of 139 random reactions that were searched again, with 2.5 times the effort and other random starts, 0 of 263 species and 2 of 32 saddles came out over 4 kJ/mol lower. The largest fall in a barrier was 41 kJ/mol (13%). The reaction enthalpies moved by a mean of 0.1 kJ/mol (0.04%). That leaves out 1 whose repeat hadn't ended.", "doubts": ["Some of these results are doubtful; see the notes after them."], "products_less_reactants": {"enthalpy_at_298_K_kJ_per_mol": {"ωB97M-V": 399.3, "PBE0-D3(BJ)": 380.8, "r²SCAN-D4": 366.6, "ωB97M(2)": 395.6, "CCSD(T)": 386.2}, "agreement": "The 5 values agree on its sign. They span 33 kJ/mol, or 8% of ωB97M-V's.", "its_parts_kJ_per_mol": {"ωB97M-V electronic energy": 408.7, "spin–orbit shift": -3.6, "PBE0-D3(BJ) zero-point energy": -6.4, "heating to 298 K": 0.6}, "PBE0-D3(BJ)_entropy_at_298_K_J_per_mol_K": 128, "ωB97M-V_Gibbs_energy_at_1_bar_kJ_per_mol": {"298 K": 361, "500 K": 332, "700 K": 302}, "D3(BJ)_dispersion's_part_of_PBE0's_value_kJ_per_mol": 5.3}, "the_broken_bond_in_PBE0-D3(BJ)": {"ligand": "Cl", "distances_Å": {"In–Cl": 2.338}, "bond_order": 0.86, "relaxed_force_constant_N_per_m": 194, "ligand's_intrinsic_charge_e": -0.41, "ligand's_Bader_charge_e": -0.62, "electronic_energy_to_part_the_unrelaxed_fragments_kJ_per_mol": 414, "their_relaxation_afterwards_kJ_per_mol": {"the rest": -26, "the ligand": 0}}, "ceilings_on_the_rate": {"method": "A rough ceiling, as no path was searched: the equilibrium constant, times the rate at which the two products would rejoin if every collision of hard spheres 5 Å across did so, and at most kT/h. A barrier to rejoining, a change of spin or the need to line up makes the real rate lower, perhaps by powers of ten. It's the forward rate alone, in the high-pressure limit, so a small molecule at a reactor's pressure can be far slower, and a surface far faster. The rates aren't checked against measurements, and an error of 10 kJ/mol changes one 8-fold at 300 °C. The methods share their entropies, whose error can be tenfold too, and isn't in the spread.", "200 °C": {"log10_of_the_rate_per_s": {"ωB97M-V": -27.3, "PBE0-D3(BJ)": -25.2, "r²SCAN-D4": -23.6, "ωB97M(2)": -26.8, "CCSD(T)": -25.8}, "spread_across_methods_in_powers_of_ten": 3.6, "in_ωB97M-V": {"set_by": "the products' parting", "ΔH_kJ_per_mol": 400, "log10_of_the_prefactor_of_exp(−ΔH/RT)_per_s": 16.9}}, "300 °C": {"log10_of_the_rate_per_s": {"ωB97M-V": -19.5, "PBE0-D3(BJ)": -17.8, "r²SCAN-D4": -16.5, "ωB97M(2)": -19.1, "CCSD(T)": -18.3}, "spread_across_methods_in_powers_of_ten": 3.0, "in_ωB97M-V": {"set_by": "the products' parting", "ΔH_kJ_per_mol": 400, "log10_of_the_prefactor_of_exp(−ΔH/RT)_per_s": 16.9}}, "400 °C": {"log10_of_the_rate_per_s": {"ωB97M-V": -14.0, "PBE0-D3(BJ)": -12.6, "r²SCAN-D4": -11.5, "ωB97M(2)": -13.7, "CCSD(T)": -13.0}, "spread_across_methods_in_powers_of_ten": 2.5, "in_ωB97M-V": {"set_by": "the products' parting", "ΔH_kJ_per_mol": 400, "log10_of_the_prefactor_of_exp(−ΔH/RT)_per_s": 17.0}}}, "species": [{"species": "InCl(NMe2)2", "name": "chlorobis(dimethylamido)indium", "formula": "C4H12ClInN2", "spin": "singlet", "starts_relaxed": {"by the learned potential": 32, "by DFT, until clearly higher": 1}, "in_PBE0-D3(BJ)": {"bonds_to_the_centre": [{"ligand": "Cl", "count": 1, "distances_Å": {"In–Cl": 2.338}, "bond_order": 0.86, "relaxed_force_constant_N_per_m": 194, "ligand's_intrinsic_charge_e": -0.41}, {"ligand": "NMe2", "count": 2, "distances_Å": {"In–N": 1.996}, "bond_order": 0.91, "relaxed_force_constant_N_per_m": 315, "ligand's_intrinsic_charge_e": -0.31}], "angles_degrees": {"Cl–In–N": [114], "N–In–N": [131]}, "centre's_charge_e": {"intrinsic": 1.04, "Bader": 1.61}, "dipole_moment_D": 2.93, "highest_filled_level_eV": -6.0, "orbital_gap_eV": 4.76, "zero_point_energy_kJ_per_mol": 429.1, "entropy_at_298_K_J_per_mol_K": 476, "strongest_harmonic_infrared_bands_[cm⁻¹,km/mol]": [[351, 52], [1006, 208], [1244, 142], [2969, 512], [2999, 196]], "atoms_Å": "In 0.000 0.000 0.000; Cl -1.460 0.650 -1.707; C -0.220 -1.191 2.802; N -0.902 -0.738 1.620; C -2.336 -0.832 1.719; H 0.863 -1.110 2.698; H -0.450 -2.244 3.021; H -0.510 -0.607 3.688; H -2.723 -0.231 2.555; H -2.817 -0.478 0.806; H -2.659 -1.869 1.887; C 2.370 0.804 -1.685; N 1.933 0.248 -0.430; C 3.017 -0.073 0.459; H 3.022 0.104 -2.228; H 1.521 1.034 -2.330; H 2.940 1.733 -1.538; H 3.700 -0.810 0.012; H 2.656 -0.492 1.399; H 3.618 0.816 0.705"}}, {"species": "In(NMe2)2", "name": "bis(dimethylamido)indium", "formula": "C4H12InN2", "spin": "doublet", "⟨S²⟩_in_ωB97M-V": 0.765, "starts_relaxed": {"by the learned potential": 32, "by DFT, until clearly higher": 1}, "in_PBE0-D3(BJ)": {"bonds_to_the_centre": [{"ligand": "NMe2", "count": 2, "distances_Å": {"In–N": 2.11}, "bond_order": 0.89, "relaxed_force_constant_N_per_m": 100, "ligand's_intrinsic_charge_e": -0.27}], "angles_degrees": {"N–In–N": [103]}, "centre's_charge_e": {"intrinsic": 0.55, "Bader": 0.89}, "centre's_intrinsic_spin_population": 0.42, "dipole_moment_D": 0.01, "highest_filled_level_eV": -5.43, "orbital_gap_eV": 2.42, "zero_point_energy_kJ_per_mol": 422.8, "entropy_at_298_K_J_per_mol_K": 440, "strongest_harmonic_infrared_bands_[cm⁻¹,km/mol]": [[967, 51], [1119, 113], [1444, 134], [2954, 794], [2990, 161]], "atoms_Å": "In 0.000 0.000 0.000; C 2.932 1.021 -0.146; N 1.710 1.076 0.610; C 1.530 2.359 1.241; H 3.005 1.802 -0.919; H 3.795 1.158 0.523; H 3.045 0.052 -0.637; H 0.587 2.391 1.792; H 1.542 3.202 0.532; H 2.345 2.541 1.958; C -0.682 -0.234 2.989; N -1.245 0.083 1.700; C -2.635 -0.278 1.624; H -1.192 0.344 3.774; H -0.785 -1.295 3.263; H 0.379 0.024 3.021; H -3.215 0.298 2.361; H -2.824 -1.342 1.836; H -3.043 -0.056 0.636"}}, {"species": "Cl", "name": "chlorine atom", "formula": "Cl", "smiles": "[Cl]", "spin": "doublet", "⟨S²⟩_in_ωB97M-V": 0.752}], "notes_on_the_results": {"doubts": ["In PBE0-D3(BJ), InCl(NMe2)2 keeps 1 stray imaginary mode, of up to 52i cm⁻¹, which pushing the atoms that way didn't remove.", "The DFT code warned of In(NMe2)2 in CCSD(T) (large singles), so that method's value is less sure."]}, "run_times": ["search over shapes, conformers and spins, with the learned potential OrbMol-v2, 2 runs (19 to 20 atoms): 106 to 122 s each on 4 vCPUs (AMD EPYC).", "PBE0-D3(BJ) relaxations and vibrations, in the DFT code, 2 runs (19 to 20 atoms): 349 to 351 s each on 8 vCPUs (AMD EPYC).", "single points in four functionals, with PBE0's charges and bond orders, in the DFT code, 2 runs (19 to 20 atoms): 111 to 165 s each on 8 vCPUs (AMD EPYC).", "PBE0-D3(BJ) relaxations and vibrations, in the DFT code (1 atoms): 5 s on 4 vCPUs (Intel Xeon).", "single points in four functionals, with PBE0's charges and bond orders, in the DFT code (1 atoms): 7 s on 4 vCPUs (Intel Xeon).", "PBE0 single points without and with spin–orbit coupling, in the DFT code, 2 runs (19 to 20 atoms): 20 to 69 s each on 8 vCPUs (AMD EPYC).", "CCSD(T) in a triple-zeta basis, and MP2 in a quadruple-zeta one, in the DFT code, 2 runs (19 to 20 atoms): 345 to 1,961 s each on 32 vCPUs (AMD EPYC).", "CCSD(T) in a triple-zeta basis, and MP2 in a quadruple-zeta one, in the DFT code, in which at least one calculation stopped for want of memory (19 atoms): 329 s on 16 vCPUs (AMD EPYC).", "PBE0 single points without and with spin–orbit coupling, in the DFT code (2 atoms): 3 s on 4 vCPUs (AMD EPYC).", "CCSD(T) in a triple-zeta basis, and MP2 in a quadruple-zeta one, in the DFT code (1 atoms): 4 s on 4 vCPUs (AMD EPYC).", "PBE0-D3(BJ) single points of the two unrelaxed fragments, in the DFT code (19 atoms): 11 s on 8 vCPUs (AMD EPYC)."]}